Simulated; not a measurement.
{"formula": "LiBaBS3", "space_group": "P2_1/c", "property": "elastic stiffness", "method": {"name": "r²SCAN, from the stresses under strains of about 1% with the atoms relaxed, at 0 K", "program": "dft", "known_error": "In our tests of r²SCAN on semiconductors and insulators without moments, the bulk modulus was typically 6% from the measured one (167 crystals), and the shear modulus 4%, mostly too high (57)."}, "notes": ["The constants are the independent ones, in Voigt's notation, with x along a and y in the plane of a and b.", "The first three moduli are a polycrystal's, as Hill's means of Reuss's and Voigt's bounds, and they give the sound speeds and the Debye temperature. The hydrostatic bulk modulus is a single crystal's, in the limit of zero pressure. The minimum conductivity is Cahill's estimate of what vibrations alone would carry in the same solid fully disordered, at high temperature, and isn't the crystal's.", "An elastically stable crystal can still have unstable vibrations.", "The remaining notes are on the crystal's structure and ground state.", "The gap in r²SCAN is typically 20 to 30% too narrow, by our tests."], "structure": {"cell": {"a": 7.616, "b": 8.716, "c": 8.715, "beta": 116.16}, "sites": [["Li", "4e", 0.1146, 0.075, 0.2072], ["Ba", "4e", 0.3139, 0.6315, 0.1894], ["B", "4e", 0.2283, 0.1586, 0.9203], ["S", "4e", 0.0138, 0.1556, 0.7112], ["S", "4e", 0.2857, 0.5158, 0.5475], ["S", "4e", 0.3825, 0.1721, 0.4896]], "relaxed_in": "r²SCAN", "starting_structure": "a measured one from the Crystallography Open Database"}, "values": {"bulk_modulus_GPa": 37.7, "shear_modulus_GPa": 18.7, "young_modulus_GPa": 48.1, "poisson_ratio": 0.29, "elastically_stable": true, "elastic_constants_GPa": {"C11": 50.3, "C12": 25.0, "C13": 23.3, "C22": 69.5, "C23": 30.3, "C33": 68.6, "C44": 20.7, "C55": 19.7, "C66": 21.2, "C15": -4.1, "C25": 3.4, "C35": 10.1, "C46": 5.1}, "density_g_per_cm3": 3.21, "hydrostatic_bulk_modulus_GPa": 36.9, "bulk_modulus_bounds_GPa": [36.9, 38.4], "shear_modulus_bounds_GPa": [17.7, 19.6], "universal_anisotropy_index": 0.58, "bulk_over_shear_modulus": 2.01, "young_moduli_along_x_y_z_GPa": [35.6, 50.9, 46.1], "linear_compressibilities_along_x_y_z_per_TPa": [12.9, 6.52, 7.67], "longitudinal_sound_speed_km_per_s": 4.41, "transverse_sound_speed_km_per_s": 2.41, "mean_sound_speed_km_per_s": 2.69, "debye_temperature_K": 287, "minimum_lattice_thermal_conductivity_W_per_m_K": 0.66}, "ground_state": {"method": "r²SCAN", "program": "dft", "energy_above_hull_meV_per_atom": 0, "magnetic_order": "none"}, "run_times": {"this_property": ["r²SCAN relaxation in a fixed cell for the elastic constants, 9 runs (24 atoms, 48 k-points): from 15 s (2 steps) to 48 s (6 steps) on 16 vCPUs (AMD EPYC), summing to 4.5 min."]}}